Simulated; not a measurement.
{"material": "amorphous SiO₂/largely crystalline HfO₂ with an oxide layer of 75% La and 25% Hg", "family": "dipole layers between amorphous silica and largely crystalline hafnia", "design": {"dopant": "La", "codopant": "Hg", "share": 25}, "added_cations_1e14_per_cm2": {"Hg": 1.81, "La": 5.44}, "method": "Learned potentials made this structure. NEP89 quenched the two films, and PET-MAD relaxed them, and then, with every mass set to 25 u, melted the middle of the stack at 5000 K, held it at 3200 K for 4.5 ps, cooled it to 1400 K in 9 ps and then to 100 K, and relaxed it. r²SCAN at 500 eV (PAW, Γ point, dipole correction) then relaxed it for up to 12 steps, towards 0.12 eV/Å. Atoms tagged 0 stayed where the potentials put them, and those tagged 2 moved as one body. The undoped stacks' and crystalline oxides' values were calculated beforehand in the DFT code, with the same PAW files. A threshold shift is the vacuum step of a blank, which is the same stack with a layer of HfO₂, less this stack's.", "check_against_measurements": "This method missed its check: for six elements, differences between mean shifts were 0.32 V off, where 0.25 was allowed and predicting no change gives 0.44. That supports a large change's direction, and not its size. The other quantities are unchecked. No measured shift was compared for Hg.", "limits": "There is no silicon channel, gate metal or fixed charge, and the layer was put at the interface by hand. The potentials have no explicit long-range electrostatics. PET-MAD's energies favour large dipoles more than r²SCAN's do, so it probably exaggerates differences between layers. The slab's free faces can set its gap. The melt's height is fixed by an assumed volume for each oxide, which the added thickness mostly repeats.", "note": "This is one small glass. Its step scatters from glass to glass by 0.6 to 1.2 V, depending on the layer, so only the mean of many is a prediction. A state's shares are as the DFT code divides it among the atoms, and another division would give other shares.", "zero_of_the_shifts": "The blank only adds HfO₂ to HfO₂, which should shift nothing, yet its vacuum step lies 0.26 ± 0.05 V from that of the stack with no layer, for an unknown cause. So the zero of these shifts is unsure by about that much, and those from the blank were mostly more negative than the measured ones.", "threshold_shift_of_all_cells_V": {"mean": -0.756, "standard_error": 0.068, "cells": 102, "mean_from_the_stack_with_no_layer": -0.483}, "left_out_of_the_mean_because": "the gap was under 0.2 eV", "r2SCAN": {"vacuum_step_hafnia_less_silica_eV": 0.115, "slab_gap_eV": 0.028, "highest_filled_state_shares": {"O": 0.79, "Si": 0.01, "Hf": 0.04, "La": 0.0, "Hg": 0.16}, "lowest_empty_state_shares": {"O": 0.6, "Si": 0.02, "Hf": 0.02, "La": 0.01, "Hg": 0.36}, "threshold_shift_V": -1.892, "largest_force_left_eV_per_angstrom": 0.439, "dopants": {"Hg": {"effective_coordination_number": 1.73, "oxygen_bond_angstrom": 2.135, "share_of_its_oxygens_on_Si": 1.0, "share_of_its_oxygens_on_Hf": 0.0}, "La": {"effective_coordination_number": 5.27, "oxygen_bond_angstrom": 2.399, "share_of_its_oxygens_on_Si": 0.58, "share_of_its_oxygens_on_Hf": 0.5}}, "Si_O_Si_bridges": 40, "oxygens_on_one_Si": 16, "O_O_bonds": 0}, "structure_from_the_learned_potentials": {"cell_angstrom": [10.5, 10.5, 30.0], "elements": "O O Si O Si Si Si O O O O Si O O O O O O O Si O Si O Si O Si Si O O Si O Si O O O O O Si O O Si O Si Si O O Si O O O O Si Si O O O Si O Si O O O O O O O O Si O Si Si O O O O O Hf O O Hf Hf Hf O O Hf O O O O O Hf O O Hf Hf Hf Hf O O O O O Hf O Hf O O O Hf O O O O O O O Hf Hf Hf Hf Hf O Hf Hf O O O O O O Hf O O Hf O O O Hf O O Hf O O O La O La O O O O O Hg La La O O O La La Hg O O", "tags": "1010111001001001011010101001001001000011101110100000010011100111011000101121211111112112222112121211112112212112222211111121211111112111122111111111111111111111111", "positions_angstrom": [[3.469, 1.313, 10.158], [4.858, 1.587, 7.798], [5.091, 7.059, 9.636], [4.294, 5.002, 6.876], [0.973, 4.063, 11.651], [2.307, 1.161, 11.359], [4.971, 4.66, 14.441], [9.667, 4.363, 6.281], [8.791, 8.791, 8.424], [1.484, 2.54, 11.458], [9.619, 6.216, 7.944], [8.195, 3.984, 6.901], [4.459, 6.405, 10.969], [8.882, 0.385, 5.329], [7.023, 5.058, 6.545], [10.306, 4.161, 10.466], [2.601, 3.229, 6.065], [3.1, 0.804, 12.683], [8.16, 2.696, 10.893], [2.325, 1.642, 6.166], [0.981, 8.525, 15.862], [7.65, 1.052, 6.175], [1.291, 10.457, 10.919], [9.894, 7.629, 8.68], [5.642, 9.046, 12.625], [5.708, 5.776, 7.133], [1.197, 8.036, 6.405], [9.32, 6.51, 12.76], [0.794, 8.129, 8.002], [0.125, 5.529, 6.85], [5.823, 8.451, 10.005], [8.999, 10.402, 8.43], [2.305, 1.253, 7.769], [1.516, 4.238, 16.448], [0.942, 1.291, 5.423], [7.701, 0.554, 7.727], [5.988, 5.991, 8.721], [3.509, 1.893, 8.675], [6.979, 0.186, 11.185], [7.864, 8.112, 11.398], [3.272, 5.942, 11.995], [0.524, 9.231, 5.552], [6.564, 9.057, 11.336], [2.179, 9.402, 16.467], [0.559, 4.465, 13.147], [8.339, 3.732, 8.498], [8.885, 1.238, 14.361], [3.242, 3.494, 8.685], [4.696, 9.592, 7.241], [5.389, 7.23, 6.471], [7.774, 2.646, 6.122], [4.857, 0.524, 6.54], [4.173, 8.086, 7.149], [8.104, 5.441, 10.648], [3.883, 7.493, 8.643], [3.593, 0.827, 5.556], [8.738, 4.021, 10.081], [9.411, 2.736, 14.753], [8.831, 6.816, 11.301], [1.544, 5.079, 7.51], [6.196, 0.616, 5.642], [8.984, 0.982, 12.692], [3.868, 5.185, 13.283], [10.012, 7.311, 10.257], [0.556, 6.672, 5.784], [9.199, 0.476, 9.93], [2.205, 5.057, 11.174], [10.387, 0.167, 5.909], [2.803, 8.039, 6.288], [2.924, 4.26, 7.28], [8.38, 1.087, 11.192], [10.269, 0.291, 7.52], [5.002, 2.71, 21.598], [8.546, 0.954, 21.845], [6.126, 4.412, 22.847], [5.345, 6.906, 17.01], [1.851, 6.159, 23.824], [5.002, 6.125, 21.559], [5.222, 1.925, 16.978], [1.571, 6.146, 20.041], [6.584, 6.166, 18.389], [3.301, 4.454, 17.674], [2.308, 9.427, 18.178], [8.517, 7.851, 21.875], [9.536, 0.91, 23.602], [7.649, 2.63, 20.191], [0.408, 0.853, 20.466], [6.124, 0.912, 22.854], [8.322, 2.66, 23.948], [3.181, 7.91, 23.785], [7.014, 6.164, 22.229], [9.756, 0.248, 15.283], [5.521, 3.235, 14.019], [1.851, 9.656, 23.827], [4.108, 7.915, 21.901], [7.015, 2.661, 22.229], [1.498, 2.622, 20.086], [8.32, 6.154, 23.944], [9.732, 6.209, 15.488], [10.118, 2.647, 18.892], [8.081, 7.514, 18.094], [9.963, 9.575, 18.871], [9.538, 4.41, 23.589], [5.011, 9.801, 17.802], [6.462, 2.734, 18.448], [3.177, 0.908, 23.775], [0.1, 2.652, 22.885], [7.671, 6.056, 20.26], [7.014, 9.662, 22.232], [8.576, 4.349, 21.833], [0.509, 7.923, 20.612], [8.32, 9.656, 23.955], [0.099, 6.158, 22.888], [0.098, 9.656, 22.897], [6.124, 7.912, 22.856], [0.811, 4.405, 24.662], [4.025, 4.424, 21.904], [4.102, 0.917, 21.885], [6.397, 0.235, 16.378], [9.119, 4.409, 19.791], [4.087, 7.975, 18.228], [2.989, 4.424, 19.972], [9.536, 7.91, 23.597], [9.036, 7.897, 19.848], [3.179, 4.412, 23.773], [2.913, 0.77, 20.064], [2.461, 2.572, 18.218], [2.517, 9.656, 21.957], [7.744, 1.108, 17.912], [0.566, 4.34, 20.598], [3.856, 0.904, 18.209], [5.041, 9.671, 21.428], [0.811, 0.91, 24.671], [8.91, 0.784, 19.732], [10.123, 6.127, 19.197], [6.22, 5.721, 14.429], [2.582, 6.277, 18.157], [1.85, 2.657, 23.822], [0.81, 7.904, 24.669], [7.782, 9.649, 20.285], [1.465, 9.613, 20.096], [2.505, 6.155, 21.934], [7.133, 8.971, 15.798], [2.513, 2.622, 21.92], [8.559, 4.876, 14.166], [3.399, 8.365, 16.148], [1.415, 5.984, 15.0], [2.282, 0.513, 16.313], [5.245, 4.427, 18.37], [4.971, 10.364, 15.048], [3.014, 7.943, 20.104], [4.026, 4.767, 15.772], [5.386, 3.572, 10.87], [9.27, 8.46, 16.347], [5.273, 1.084, 13.236], [5.504, 7.425, 19.487], [7.31, 1.13, 14.737], [2.54, 7.198, 12.77], [5.299, 7.989, 14.805], [0.501, 2.195, 16.556], [1.864, 8.82, 11.836], [5.23, 1.559, 19.476], [7.835, 4.387, 18.158]]}, "structure_after_r2SCAN": {"cell_angstrom": [10.5, 10.5, 30.0], "elements": "O O Si O Si Si Si O O O O Si O O O O O O O Si O Si O Si O Si Si O O Si O Si O O O O O Si O O Si O Si Si O O Si O O O O Si Si O O O Si O Si O O O O O O O O Si O Si Si O O O O O Hf O O Hf Hf Hf O O Hf O O O O O Hf O O Hf Hf Hf Hf O O O O O Hf O Hf O O O Hf O O O O O O O Hf Hf Hf Hf Hf O Hf Hf O O O O O O Hf O O Hf O O O Hf O O Hf O O O La O La O O O O O Hg La La O O O La La Hg O O", "tags": "1010111001001001011010101001001001000011101110100000010011100111011000101121211111112112222112121211112112212112222211111121211111112111122111111111111111111111111", "positions_angstrom": [[3.589, 1.316, 10.174], [4.858, 1.587, 7.798], [5.112, 7.055, 9.601], [4.294, 5.002, 6.876], [1.065, 3.802, 11.48], [2.284, 0.939, 11.2], [5.217, 4.048, 13.897], [9.667, 4.363, 6.281], [8.791, 8.791, 8.424], [1.349, 2.25, 11.14], [9.619, 6.216, 7.944], [8.195, 3.984, 6.901], [4.533, 6.302, 10.912], [8.882, 0.385, 5.329], [7.023, 5.058, 6.545], [10.35, 4.12, 10.391], [2.601, 3.229, 6.065], [2.838, 0.612, 12.656], [8.133, 2.677, 10.88], [2.325, 1.642, 6.166], [1.378, 8.029, 15.246], [7.65, 1.052, 6.175], [1.498, 10.166, 10.539], [9.894, 7.629, 8.68], [5.457, 8.927, 12.379], [5.708, 5.776, 7.133], [1.197, 8.036, 6.405], [9.382, 6.38, 12.76], [0.794, 8.129, 8.002], [0.125, 5.529, 6.85], [5.924, 8.419, 9.861], [8.999, 10.402, 8.43], [2.305, 1.253, 7.769], [1.988, 3.422, 16.024], [0.942, 1.291, 5.423], [7.701, 0.554, 7.727], [5.988, 5.991, 8.721], [3.509, 1.893, 8.675], [6.99, 0.129, 11.142], [7.797, 8.006, 11.515], [3.336, 5.743, 11.876], [0.524, 9.231, 5.552], [6.561, 9.017, 11.242], [2.662, 8.653, 15.937], [0.726, 4.124, 13.002], [8.339, 3.732, 8.498], [8.971, 0.785, 14.191], [3.242, 3.494, 8.685], [4.696, 9.592, 7.241], [5.389, 7.23, 6.471], [7.774, 2.646, 6.122], [4.857, 0.524, 6.54], [4.173, 8.086, 7.149], [8.126, 5.396, 10.631], [3.883, 7.493, 8.643], [3.593, 0.827, 5.556], [8.771, 3.999, 10.061], [9.485, 2.232, 14.741], [8.838, 6.756, 11.343], [1.544, 5.079, 7.51], [6.196, 0.616, 5.642], [9.136, 0.841, 12.532], [4.079, 5.122, 13.201], [9.969, 7.316, 10.266], [0.556, 6.672, 5.784], [9.235, 0.494, 9.898], [2.421, 4.678, 11.086], [10.387, 0.167, 5.909], [2.803, 8.039, 6.288], [2.924, 4.26, 7.28], [8.375, 1.038, 11.144], [10.269, 0.291, 7.52], [5.424, 1.758, 20.988], [8.917, 0.047, 21.332], [6.517, 3.46, 22.332], [5.748, 6.039, 16.456], [2.242, 5.206, 23.308], [5.408, 5.17, 21.024], [5.601, 1.041, 16.523], [1.962, 5.242, 19.536], [7.007, 5.31, 17.866], [3.72, 3.513, 17.255], [2.724, 8.632, 17.637], [8.888, 6.899, 21.363], [9.927, -0.042, 23.086], [8.044, 1.749, 19.66], [0.82, -0.066, 20.008], [6.515, -0.04, 22.339], [8.713, 1.708, 23.433], [3.571, 6.958, 23.27], [7.405, 5.212, 21.713], [9.948, -0.268, 14.92], [5.361, 2.804, 12.84], [2.242, 8.704, 23.312], [4.51, 6.96, 21.397], [7.405, 1.709, 21.714], [1.876, 1.701, 19.625], [8.711, 5.202, 23.429], [10.274, 5.684, 15.411], [10.523, 1.731, 18.413], [8.474, 6.674, 17.6], [10.394, 8.681, 18.38], [9.929, 3.458, 23.074], [5.433, 8.913, 17.484], [6.921, 1.929, 17.921], [3.567, -0.044, 23.26], [0.49, 1.7, 22.37], [8.079, 5.131, 19.729], [7.405, 8.71, 21.717], [8.952, 3.418, 21.319], [0.909, 7.01, 20.116], [8.71, 8.704, 23.439], [0.489, 5.205, 22.373], [0.489, 8.704, 22.382], [6.514, 6.96, 22.34], [1.202, 3.453, 24.146], [4.414, 3.492, 21.392], [4.494, -0.052, 21.421], [6.824, -0.708, 16.125], [9.534, 3.504, 19.301], [4.491, 7.071, 17.737], [3.392, 3.528, 19.421], [9.927, 6.958, 23.082], [9.433, 6.965, 19.36], [3.569, 3.46, 23.258], [3.339, -0.152, 19.578], [2.835, 1.66, 17.755], [2.931, 8.72, 21.443], [8.154, 0.178, 17.48], [0.971, 3.424, 20.121], [4.186, 0.012, 17.724], [5.44, 8.723, 20.913], [1.202, -0.042, 24.155], [9.325, -0.129, 19.272], [10.546, 5.205, 18.693], [6.594, 4.882, 13.936], [2.989, 5.391, 17.583], [2.241, 1.705, 23.306], [1.201, 6.952, 24.154], [8.202, 8.724, 19.786], [1.865, 8.696, 19.603], [2.92, 5.209, 21.411], [7.579, 8.174, 15.278], [2.942, 1.698, 21.412], [9.029, 4.461, 14.077], [3.719, 7.422, 15.651], [1.934, 5.518, 14.994], [2.911, -0.244, 15.787], [5.69, 3.568, 17.885], [5.255, 9.371, 14.955], [3.396, 7.027, 19.564], [4.542, 3.618, 15.283], [5.504, 3.378, 10.727], [9.728, 7.935, 16.009], [4.932, 0.499, 13.548], [5.892, 6.506, 18.971], [7.395, 0.517, 14.487], [2.47, 6.905, 12.582], [5.748, 7.229, 14.295], [0.897, 1.464, 16.09], [1.88, 8.522, 11.568], [5.615, 0.764, 18.951], [8.276, 3.513, 17.61]]}, "run_times": ["melt and quench of 2 cells with the learned potential PET-MAD, 64 runs (163 atoms): 2,840 to 6,545 s each on 4 vCPUs (AMD EPYC, Intel Xeon).", "r²SCAN relaxation, 112 runs (163 atoms): 130 to 1,193 s each on 16 vCPUs (AMD EPYC, Intel Xeon).", "HSE06 single point, 4 runs (163 atoms): 837 to 1,008 s each on 16 vCPUs (Intel Xeon)."]}